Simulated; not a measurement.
{"formula": "AuAsSe", "space_group": "P2_1/c", "property": "band gap under pressure", "method": {"name": "r²SCAN+rVV10, from cells of slightly less and more volume with the shape and atoms relaxed, at 0 K", "program": "dft", "known_error": "In our tests of r²SCAN on nine mostly stiff crystals without moments, the gap's dE/d ln V was on average 1.0 eV from the measured one and its dE/dP 7 meV per GPa, though a soft crystal's error per GPa can be many times that."}, "notes": ["Its molecules, chains or layers are only weakly bound to one another, so the modulus, and any slope per GPa, is rough.", "The slopes leave out spin–orbit coupling, which can change them.", "The remaining notes are on the crystal's structure and ground state.", "The crystal lies 21 meV per atom above another structure of this formula, one from our own calculations in space group Pbca."], "caution": "The crystal's structure or ground state is in some doubt; see the notes after the results.", "values": {"gap_slope_with_pressure_meV_per_GPa": -46.2, "gap_slope_with_log_volume_eV": 1.44, "least_direct_gap_slope_with_log_volume_eV": 1.06, "hydrostatic_bulk_modulus_GPa": 31.2}, "structure": {"cell": {"a": 5.953, "b": 5.761, "c": 8.699, "beta": 109.8}, "sites": [["Au", "4e", 0.241, 0.0111, 0.2474], ["As", "4e", 0.1863, 0.0969, 0.8501], ["Se", "4e", 0.312, 0.608, 0.1516]], "relaxed_in": "r²SCAN+rVV10", "starting_structure": "a calculated one from the Alexandria database"}, "ground_state": {"method": "r²SCAN+rVV10", "program": "dft", "energy_above_hull_meV_per_atom": 21, "band_gap_eV": 0.67, "band_gap_with_spin_orbit_eV": 0.7, "magnetic_order": "none"}, "notes_on_the_results": {"notes": ["With 2% less and more volume (steps of 0.02 in ln V), and the shape and atoms relaxed, the pressure changes by +0.68 and −0.57 GPa, which is a bulk modulus of 31.2 GPa. Each 1% of volume changes a by 0.11%, b by 0.07% and c by 0.60%, and the angles too.", "The r²SCAN+rVV10 gap changes by −29 meV when squeezed and by +29 meV when stretched, so dE/d ln V is 1.44 eV and dE/dP is −46.2 meV per GPa.", "The least direct gap changes by −21 meV when squeezed and by +22 meV when stretched, so its dE/d ln V is 1.06 eV and its dE/dP is −33.9 meV per GPa.", "The remaining notes are on the crystal's structure and ground state.", "At its size, the gap in r²SCAN+rVV10 is typically 20 to 40% too narrow, by our tests, and can be under half the real one."]}, "run_times": {"this_property": ["r²SCAN+rVV10 relaxation in a fixed cell, 9 runs (12 atoms, 150 k-points): from 11 s (3 steps) to 1.7 min (5 steps) on 16 vCPUs, summing to 5.1 min.", "r²SCAN+rVV10 single point with band energies, 3 runs (12 atoms, 90 k-points, bands at 64 k-points): 10 to 15 s each on 16 vCPUs (Intel Xeon), summing to 37 s.", "Together these used 92 vCPU-minutes."]}}